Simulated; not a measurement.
{"formula": "WSe2", "space_group": "P6_3/mmc", "property": "point defect", "of": {"defect": "Se vacancy"}, "method": {"name": "DD-RSH-CAM supercell at one k-point, with the atoms relaxed from where r²SCAN+rVV10 left them after a search in PBEsol, and corrected for its size, with r²SCAN+rVV10's changes of energy in a larger supercell of 114 atoms", "program": "VASP 6.6.1, with our DFT code for the band gap and the permittivities, and pydefect 0.10.1 for the correction", "known_error": "Seven anion vacancies' levels were 0.2 eV from measured ones on average; those tests had no larger supercell and no relaxation in the hybrid."}, "notes": ["Charges from +2 to −2 were calculated, in a supercell of 54 atoms whose images lie 9.9 Å apart. There, at one mean-value k-point, away from Γ, VASP relaxed nine defect structures with PBEsol, and then, with r²SCAN+rVV10, the best at each charge that the defect held. A relaxation stops, often at its first step in the second functional, once it is predicted to gain under 4 meV more in the first or 8 meV in the second, and that gain is counted. One that runs out of steps may have up to 50 meV left. The size correction (after Kumagai and Oba) uses a static permittivity of 6.4 to 14.6 by axis.", "The remaining notes are on the crystal's structure and ground state.", "The gap in r²SCAN+rVV10 is typically 20 to 30% too narrow, by our tests."], "caution": "Some of these results are doubtful; see the notes after them.", "values": {"host_band_gap_eV": 1.52, "stable_charges": [0, -1], "transition_levels": [{"charges": "0/-1", "above_valence_band_eV": 1.19, "below_conduction_band_eV": 0.33}], "capture_of_a_carrier": {"charge_before": -1, "captures": "hole", "zero_phonon_line_eV": 1.19, "relaxation_energy_eV": 0.12, "mean_phonon_energy_meV": 17, "huang_rhys_factor": 7.0, "classical_barrier_to_nonradiative_capture_eV": 2.37, "emission_peak_if_radiative_eV": 1.07, "emission_width_at_300_K_eV": 0.19}}, "structure": {"cell": {"a": 3.3, "c": 13.149}, "sites": [["W", "2c", "1/3", "2/3", 0.25], ["Se", "4f", "1/3", "2/3", 0.6233]], "relaxed_in": "r²SCAN+rVV10", "starting_structure": "a measured one from the Crystallography Open Database"}, "ground_state": {"method": "r²SCAN+rVV10", "program": "our DFT code", "energy_above_hull_meV_per_atom": 0, "magnetic_order": "none"}, "notes_on_the_results": {"notes": ["VASP then relaxed the perfect cell and three of the defect's structures in DD-RSH-CAM, on the same lattice but without dispersion forces. The perfect cell's atoms moved by up to 0.02 Å, which gained 0.21 eV, and the defect's structures were given the same moves beforehand. The valence-band top is the perfect cell's highest level, moved by r²SCAN's step from its k-point to the true top. The gap of 1.52 eV is DD-RSH-CAM's by our DFT code on r²SCAN's structure, plus the 0.02 eV by which relaxing widened it at the cell's k-point. These values leave out spin–orbit coupling, which narrows the ground state's gap by 0.08 eV. DD-RSH-CAM's share of exact exchange falls from 100% at short range to 8% at long range, which is the inverse of the crystal's electronic permittivity, and is half way between at 0.4 Å. Where a band edge is made of d levels whose shell isn't full, DD-RSH-CAM's gap can be far too wide: by 1 to 3 eV in the monoxides from MnO to NiO (Liu et al., 2020, J. Phys.: Condens. Matter 32, 015502). In our tests it is 0.7 eV too wide in TiO₂, whose shell is empty, and in LiCoO₂, whose cobalt has no moment, it is 6.5 eV where HSE06 gives 4.2.", "With r²SCAN+rVV10, VASP also relaxed the states that are stable or nearly so in a larger supercell, of 114 atoms whose images lie 14.4 Å apart, and corrected them likewise. That changed their energies by −0.11 eV at 0, −0.16 eV at −1 and −0.22 eV at −2. DD-RSH-CAM wasn't run in that cell, and its energies at those charges are given the same changes.", "As the Fermi level rises through the gap, the defect's charge goes from 0 to −1. (0/−1) lies 1.19 eV above the valence-band top and 0.33 eV below the conduction-band bottom. No positive state was found to be stable in the gap.", "Counting from the valence-band top, the study from r²SCAN+rVV10's energies, in HSE06's gap of 1.5 eV, has (0/−1) at 1.16 eV. That puts (0/−1) 0.34 eV below HSE06's conduction-band bottom.", "At a charge of 0, its 3 nearest W (at first 2.51 Å away) move about 0.05 Å inwards. At a charge of −1, with one unpaired electron and 56% of the atoms' spin on one W, its 3 nearest W (at first 2.51 Å away) move about 0.05 Å inwards.", "The defect's own relaxation in DD-RSH-CAM gained 0.00 eV at 0, 0.01 eV at −1 and 0.02 eV at −2.", "At a charge of −1 the defect can capture a hole from the valence-band top, which frees 1.19 eV. The atoms then move, by 2.4 amu^½ Å in mass-weighted distance, and give 0.12 eV to phonons, so the emission peaks at 1.07 eV. By the forces that set off that motion, the phonons' mean energy is 17 meV, and so the Huang–Rhys factor is 7.0. That makes the band 0.11 eV wide at half its height in the cold, and 0.19 eV at 300 K. The two states' parabolas cross 2.4 eV up, which is the classical barrier to capture without light. Any error in DD-RSH-CAM's gap passes into these energies. Stiff modes rule the phonons' mean energy, so the Huang–Rhys factor is a lower bound. This hybrid's light wasn't checked against measurement."]}, "run_times": {"this_property": ["Our DFT code, r²SCAN DFPT permittivity and Born charges with their ground state (6 atoms, 128 k-points, 128-point k-mesh for the density and further k-points of its own for the field's response): 41 s on 4 vCPUs (Intel Xeon).", "Our DFT code, RPA@r²SCAN dielectric matrix at one q-point with its ground state (6 atoms, 9 k-points, 1,113 empty bands, 150 eV screening cutoff): 21 s on 16 vCPUs (Intel Xeon).", "Our DFT code, DD-RSH-CAM single point (6 atoms, 128 k-points): 33 s on 16 vCPUs (Intel Xeon).", "Our DFT code, DD-RSH-CAM's screened stand-in single point with band energies (6 atoms, 128 k-points, bands at 3 k-points): 23 s on 16 vCPUs (AMD EPYC).", "Our DFT code, r²SCAN single point, 2 runs (6 atoms): 4 s (363 k-points) and 6 s (98 k-points) on 4 vCPUs.", "Our DFT code, r²SCAN single point with band energies, 3 runs (6 atoms): from 4 s (98 k-points, bands at 27 k-points) to 15 s (243 k-points, bands at 4 k-points) on 4 vCPUs, summing to 28 s.", "Our DFT code, HSE06 single point with band energies (6 atoms, 128 k-points, bands at 3 k-points): 21 s on 16 vCPUs (AMD EPYC).", "Our DFT code, r²SCAN DFPT Γ-point phonons, permittivity and Born charges with their ground state (6 atoms, 128 k-points, 128-point k-mesh for the density and further k-points of its own for the field's response): 44 s on 4 vCPUs (AMD EPYC 9R45).", "pydefect, finite-size charge corrections, 14 runs: 2 to 3 s each on 4 vCPUs (Intel Xeon), summing to 29 s.", "Its runs, timed or not, include those on the perfect crystal, and the semilocal search for the defect's structures."]}}